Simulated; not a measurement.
{"step": "Al(N(CH3)2)(Me-amd)* → Al(Me-amd)* + N(CH3)2*", "abbreviations": {"Me-amd": "N,N'-dimethylacetamidinate, C4H9N2"}, "face": "NiAl(100)", "about": "Part of a network of reactions for the thermal atomic layer deposition of NiAl on itself. The slab was cut from the crystal at rev-vdW-DF2's lattice (a = 2.881 Å), and is 8.6 Å thick, with its lowest 57% of atoms held and Al outermost. In rev-vdW-DF2 its surface energy is 26% above that of the lowest face that was tried, (110), at chemical potentials midway between those of the film's equilibria with its two neighbouring solids. In rev-vdW-DF2's tests of this slab with Cl, CO and an adatom, a finer k-mesh than the energies' moved an energy of adsorption by up to 0.02 eV (1.4%), a wider cell (where the site was the same) by 0.007 eV (0.4%), and more held layers by 0.03 eV (1.9%), where the percentages are of those energies' mean size.", "method": "Plane-wave PAW DFT in our DFT code. rev-vdW-DF2 made the structures and vibrations, from starts that learned potentials proposed, and r²SCAN+rVV10, optB88-vdW and RPBE are single points on those structures. optB88-vdW is close kin to rev-vdW-DF2, so their agreement shows little, and RPBE has no dispersion, so it binds large fragments too weakly. A star marks what is adsorbed. Each fragment is alone in its cell on a clean face, where a film that grows is crowded and rough. Energies are electronic, with no zero-point energy unless they say so. The slab is Al72Ni54, with its lowest 72 atoms held, in a cell of 1.49 nm² by 27.5 Å, with a dipole correction. Its k-mesh is 2×2 shifted for structures and 3×3 shifted for energies, which are extrapolated from a Gaussian smearing of 0.2 eV. Each energy had a search for lower electronic states. rev-vdW-DF2's also tested for a magnet, and the other methods have spin only where it found one. Wavenumbers are with the slab held still, so by the reduced mass the stretch of a bond to one of its atoms is too low, by up to about half where that atom is much the lighter. Reactants and products are each at their lowest found, and apart, from runs that aren't among those timed here. Atoms count as bonded within 1.22 times the sum of their covalent radii plus 0.1 Å, and hollows of different stacking aren't told apart.", "search": "The learned potential PET-MAD began 18 scans and 40 guesses with the bonds half made, and refined the lowest, which it also tried at 24 other places. Another learned potential climbed from 32 copies of the lowest tops. DFT tried 2 of the lowest paths, and a lower one may exist. Moves between sites and conformers are taken to be faster than the step. One calculator jumped between all these structures, which is the likely cause of any warning on its trajectory's energy.", "known_errors": ["Against 15 barriers of small molecules on Ru, Rh, Ir and NiAl, derived from measurements (three are those of functionals that match molecular beams, one of them RPBE), the mean absolute error was 0.41 eV (46% of the mean size) in rev-vdW-DF2, 0.50 (55%) in r²SCAN+rVV10, 0.35 (39%) in optB88-vdW and 0.16 (18%) in RPBE. On average rev-vdW-DF2 put the 7 from the gas 0.56 eV (77%) too low, the 5 splittings on the surface 0.29 eV (31%) too low and the 3 recombinations 0.28 eV (22%) too high. In rev-vdW-DF2, 29 differences between them of over 0.2 eV (0.87 on average) were 58% off, and 86% had the right sign. So rev-vdW-DF2 missed our pass mark (0.2 eV and 25%, with differences under 50% off and 85% right in sign). RPBE met it. Trends between faces are barely tested. No measured case had a halogen, a precursor or a large ligand, or was on Mo or a silicide.", "In all 26 whole reactions that were checked against tabulated enthalpies (of metal halides, carbonyls and RuO₄), all four methods put the way from the gaseous precursor to the film too far uphill, by a mean 1.6 to 1.9 eV a molecule (47% to 57% of the mean size). Their spread doesn't show this error, and how it's shared among the steps is unknown.", "A random 162 steps were searched again on PET-MAD alone, about three times as hard and from another seed. In rev-vdW-DF2 its top was over 0.1 eV lower (about 14% of a typical barrier) in 24, and that much higher in 11. Only 10 of the lower ones were converged saddles that lead to the products, and those were at most 0.5 eV lower.", "As a test of the program alone, VASP made r²SCAN+rVV10 single points on the same structures for 1099 steps of smaller fragments without spin. Its barriers differed from our DFT code's by a mean 0.004 eV (0.6% of their mean size), and by at most 0.03."], "outcome": "The top is a saddle that was converged on DFT's forces, with a negative curvature along its mode. DFT relaxations from its two sides gave the structures before and after it. Those could stop at 0.05 eV/Å, so either may be a shelf and no true minimum.", "top_above_the_reactants_eV": {"rev-vdW-DF2": 0.9, "r²SCAN+rVV10": 1.15, "optB88-vdW": 0.83, "RPBE": 0.78, "range": "0.37 eV, 40% of their mean size (0.32 eV without RPBE)"}, "reaction_energy_eV": {"rev-vdW-DF2": -0.25, "r²SCAN+rVV10": -0.14, "optB88-vdW": -0.26, "RPBE": -0.31, "range": "0.17 eV, 71% of their mean size (0.12 eV without RPBE)", "signs": "agree"}, "rates": {"about": "By transition-state theory, at kT/h over the highest in free energy of the top and the two sides, with no tunnelling, diffusion or count of equivalent paths. Where two fragments meet, a constant is per site, and is to be multiplied by both coverages. The adsorbate's atoms vibrate harmonically on a rigid slab, with imaginary modes and those under 50 cm⁻¹ raised to that, which understates the entropy of what is loosely bound.", "°C": [200, 300, 400], "forward": {"rev-vdW-DF2_zero_point_change_to_the_top_eV": -0.08, "rev-vdW-DF2_prefactor_over_the_top_at_300_°C_per_s": "2.5e+13", "log10_rate_constant_per_s": {"rev-vdW-DF2": [4.5, 6.1, 7.3], "r²SCAN+rVV10": [1.9, 3.9, 5.4], "optB88-vdW": [5.3, 6.8, 7.8], "RPBE": [5.8, 7.2, 8.2], "range": [3.9, 3.3, 2.8], "range_without_RPBE": [3.4, 2.9, 2.4]}}, "backward": {"rev-vdW-DF2_zero_point_change_to_the_top_eV": -0.03, "rev-vdW-DF2_prefactor_over_the_top_at_300_°C_per_s": "1.0e+13", "log10_rate_constant_per_s": {"rev-vdW-DF2": [1.1, 3.2, 4.7], "r²SCAN+rVV10": [-0.4, 2.0, 3.6], "optB88-vdW": [1.7, 3.7, 5.1], "RPBE": [1.7, 3.7, 5.1], "range": [2.1, 1.7, 1.5], "range_without_RPBE": [2.1, 1.7, 1.5]}}}, "in_rev-vdW-DF2": {"apart": {"Al(N(CH3)2)(Me-amd)*": "Al to 4 Al and 1 Ni; N to 1 Al (×2); N to 2 Al; C to 1 Al", "Al(Me-amd)*": "Al to 4 Al; N to 1 Al; C to 1 Al; N to 2 Al", "N(CH3)2*": "N to 2 Al"}, "along_the_path": {"before": {"eV_against_the_top_on_the_structures_mesh": -0.05, "parting_Al1–N6_Å": 2.1, "bonded": "Al to 2 Al; N to 1 Al (×3); C to 1 Al"}, "top": {"eV_against_the_top_on_the_structures_mesh": 0.0, "parting_Al1–N6_Å": 2.52, "bonded": "Al to 2 Al; N to 1 Al (×3); C to 1 Al"}, "after": {"eV_against_the_top_on_the_structures_mesh": -0.59, "parting_Al1–N6_Å": 4.97, "bonded": "Al to 3 Al; N to 2 Al; N to 1 Al (×2); C to 1 Al"}}, "at_the_top": {"bonds_to_the_slab_Å": {"Al1–Al(s)": [2.42, 2.98], "N6–Al(s)": [1.99], "N15–Al(s)": [2.03], "C16–Al(s)": [2.08], "N21–Al(s)": [2.02]}, "own_bonds_Å": {"C2–N6": 1.47, "N6–C7": 1.47, "Al1–N15": 2.06, "C11–N15": 1.48, "N15–C16": 1.53, "C16–C17": 1.52, "Al1–N21": 1.96, "C16–N21": 1.56, "N21–C22": 1.48}, "bader_charge_e": "not given, as its basins were doubtful", "work_function_eV": {"clean": 4.24, "with_it": 3.41}, "largest_move_of_a_slab_atom_Å": 0.32, "wavenumbers_cm-1": "75i 82 96 106 118 143 151 170 207 210 231 238 243 253 261 265 282 315 323 332 351 366 369 407 464 494 533 628 690 731 883 992 1017 1024 1042 1060 1067 1069 1096 1099 1101 1119 1129 1166 1185 1347 1374 1390 1395 1398 1402 1417 1420 1424 1430 1439 1440 1444 1455 1456 2848 2858 2892 2895 2897 2902 2911 2916 2951 2960 2963 2980 2986 2998 3003", "structure_Å": "Al1 0.00 0.00 2.00; C2 1.77 2.77 2.91; H3 1.04 3.42 2.39; H4 1.37 2.55 3.91; H5 2.70 3.36 3.04; N6 1.99 1.53 2.15; C7 2.96 0.71 2.91; H8 2.62 0.56 3.95; H9 3.06 -0.29 2.45; H10 3.96 1.18 2.94; C11 -1.78 -2.35 3.01; H12 -1.79 -1.92 4.02; H13 -2.71 -2.92 2.86; H14 -0.94 -3.06 2.95; N15 -1.58 -1.32 1.96; C16 -2.57 -0.16 1.91; C17 -3.54 -0.15 3.08; H18 -3.06 -0.11 4.07; H19 -4.16 -1.06 3.04; H20 -4.23 0.70 2.99; N21 -1.63 1.08 1.92; C22 -1.97 2.17 2.86; H23 -2.97 2.59 2.64; H24 -1.95 1.84 3.91; H25 -1.24 2.98 2.73; Al(s) 0.67 -0.34 -0.29; Al(s) -1.42 1.70 0.01; Al(s) 2.46 1.74 0.23; Al(s) -1.41 -2.14 0.10; Al(s) -3.49 -0.23 0.05"}}, "notes": ["Whatever has over nine atoms other than H is in a wider cell than the rest. Each energy is taken against its own cell's clean slab."], "run_times": ["a search for a fragment's poses with the learned potential PET-MAD (151 atoms): 2,221 s on 16 vCPUs (AMD EPYC).", "a search for a step's saddles with the learned potential PET-MAD (151 atoms): 2,411 s on 16 vCPUs (AMD EPYC).", "rev-vdW-DF2 search for a saddle and its ends in our DFT code, with the learned potential PET-MAD choosing the steps (151 atoms): 1,509 s on 16 vCPUs (Intel Xeon).", "rev-vdW-DF2 relaxation of a slab in our DFT code (126 atoms): 69 s on 16 vCPUs (Intel Xeon).", "rev-vdW-DF2 single point on a slab in our DFT code, with a search for lower electronic states, 3 runs (126 to 151 atoms): 41 to 721 s each on 16 vCPUs (AMD EPYC).", "r²SCAN+rVV10 single point on a slab in our DFT code, with a search for lower electronic states, 2 runs (126 to 151 atoms): 256 to 311 s each on 16 vCPUs (AMD EPYC, Intel Xeon).", "optB88-vdW single point on a slab in our DFT code, with a search for lower electronic states, 2 runs (126 to 151 atoms): 195 to 259 s each on 16 vCPUs (Intel Xeon).", "RPBE single point on a slab in our DFT code, with a search for lower electronic states, 2 runs (126 to 151 atoms): 154 to 196 s each on 16 vCPUs (Intel Xeon).", "searches for saddles and their ends with a learned potential, and not DFT (151 atoms): 11 s on one shared H100.", "rev-vdW-DF2 force constants of an adsorbate by finite differences in our DFT code, 5 runs (151 atoms): 830 to 2,681 s each on 16 vCPUs (AMD EPYC, Intel Xeon)."]}